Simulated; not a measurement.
{"formula": "Tl2Mn2SbSe6", "space_group": "C2/m", "property": "Mössbauer parameters", "of": {"nucleus": "121Sb"}, "method": {"name": "r²SCAN+rVV10", "program": "dft", "known_error": "In our tests its isomer shifts missed 16 measured ones by 0.5 mm/s on average, and its quadrupole couplings missed 83 measured ones of various elements, three of them Sb's, by 10% in the median."}, "notes": ["The parameters are for atoms at rest. Velocities are for the γ ray of 37.13 keV. The coupling is eQVzz, for the ground level's tabulated quadrupole moment Q of −543 mb (Stone, IAEA, INDC(NDS)-0833, 2021).", "The hyperfine field rests on the calculated magnetic order, leaves out its orbital and dipolar parts, and isn't given as a value. At Sb in Pd₂MnSb it was 15% too large (Phys. Rev. C 13, OSTI 7362589).", "The isomer shift is against InSb, from the density at the nucleus by a straight line that is fitted to the measured shifts of 16 sites. In our tests that line put InSb itself at +0.47 mm/s, and not at zero. How well it ranks similar crystals hasn't been tested.", "Spin–orbit coupling is left out, which can move the gradients at and beside Tl and Sb. In our tests it moved some heavy elements' by next to nothing, and Bi's in Bi₂Se₃ by over half.", "The gradients are those of the magnetic state, whose order, uneven filling of the orbitals or slight distortion can give a site a gradient or an asymmetry that the structure's symmetry forbids.", "The remaining notes are on the crystal's structure and ground state.", "Without a U, r²SCAN+rVV10 can turn an insulating sulfide or selenide with moments into a metal, as r²SCAN did GaV₄S₈ in our tests, though most such metals had no gap in HSE06 either.", "r²SCAN+rVV10 can give a metal moments that are too large, or that the real one lacks, and can choose the wrong order."], "structure": {"cell": {"a": 6.612, "b": 11.472, "c": 7.71, "beta": 105.21}, "sites": [["Tl", "4g", 0, 0.1557, 0], ["Mn", "4h", 0, 0.3309, 0.5], ["Sb", "2c", 0, 0, 0.5], ["Se", "4i", 0.3026, 0, 0.3045], ["Se", "8j", 0.2401, 0.1771, 0.6979]], "relaxed_in": "r²SCAN+rVV10", "starting_structure": "a calculated one from the Alexandria database"}, "values": {"sites": {"Sb": {"isomer_shift_mm_per_s": -5.18, "quadrupole_coupling_mm_per_s": 0.51, "Vzz_1e21_V_per_m2": -1.16, "asymmetry": 0.35, "Vzz_axis": "at 64° to its shortest bond (to Se)", "contact_hyperfine_field_T": null}}}, "ground_state": {"method": "r²SCAN+rVV10", "program": "dft", "energy_above_hull_meV_per_atom": 30, "magnetic_order": "ferromagnetic"}, "notes_on_the_results": {"notes": ["At Sb the calculation gives a contact hyperfine field of −219.1 T, counted as positive along the crystal's net spin moment.", "By Löwdin's projections, Sb's valence shell holds 1.81 s and 2.48 p electrons, of which the p orbital along the axis of Vzz holds 0.83 electrons, and the two across it 0.82 each on average. These counts move charge from anions to cations, so they compare only between sites with like neighbours, and to about 0.03 electron. In our tests an imbalance of under 0.2 electron followed the gradient poorly. In a few test crystals an s electron was worth about −19 mm/s of shift, and a p electron +1."]}, "run_times": {"this_property": ["r²SCAN+rVV10 single point with electric field gradients, 2 runs (11 atoms, spin-polarised): 94 s (384 k-points) and 3.6 min (720 k-points) on 16 vCPUs (Intel Xeon).", "r²SCAN+rVV10 single point (11 atoms, 384 k-points, spin-polarised): 2.7 min on 16 vCPUs (Intel Xeon).", "Together these used 2.1 vCPU-hours."]}}